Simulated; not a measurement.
{"formula": "HgBeS2", "space_group": "Pna2_1", "property": "Seebeck coefficient against doping and temperature", "of": {"carriers": "electrons"}, "method": {"name": "Boltzmann equation at a constant relaxation time, on r²SCAN's bands with spin–orbit coupling", "program": "The DFT code and BoltzTraP2 26.3.1", "known_error": "In our only tests with gaps over 1 eV in r²SCAN, on three oxides and TiCoSb, whose gaps reach 2.2 eV, it fell short of all 14 measured coefficients, typically by a third."}, "notes": ["BoltzTraP2 interpolated the bands from 124 k-points that symmetry leaves distinct, and misses further points near the edges by about 2 meV.", "Each mass is that of one parabolic band with as many electrons and the same conductivity or Seebeck coefficient.", "The values without an axis are for grains of all orientations side by side.", "While one sign of carrier conducts, the coefficient depends on how the relaxation time changes with energy, and not on its length. The second set of values has scattering in proportion to the density of states, which in doped crystals missed measurements by more, nearly always falling short, and sometimes had the wrong sign.", "The highest power factor is sought among the dopings of 10¹⁷ to 10²¹ per cm³ that give the coefficient the carriers' own sign, and leave the Fermi level within 0.5 eV of the gap.", "Doping only moves the Fermi level in the static crystal's bands, which is crude at 10²¹ per cm³. Phonon drag and polarons are left out, and whether the crystal can be so doped or so heated isn't calculated.", "The remaining notes are on the crystal's structure and ground state.", "The gap in r²SCAN is typically 20 to 30% too narrow, by our tests."], "caution": "Some of these results are doubtful; see the notes after them.", "structure": {"cell": {"a": 6.446, "b": 7.65, "c": 6.249}, "sites": [["Hg", "4a", 0.0867, 0.1249, 0], ["Be", "4a", 0.0701, 0.6254, 0.0065], ["S", "4a", 0.0507, 0.5936, 0.6683], ["S", "4a", 0.1122, 0.1553, 0.5956]], "relaxed_in": "r²SCAN", "starting_structure": "a calculated one from the Alexandria database"}, "values": {"net_doping_per_cm3": [1e+18, 1e+19, 1e+20, 1e+21], "seebeck_coefficient_microvolt_per_K": {"300 K": [-322, -143, -41, null], "600 K": [-415, -225, -80, null], "900 K": [-474, -280, -118, null]}, "seebeck_coefficient_with_scattering_by_density_of_states_microvolt_per_K": {"300 K": [-268, -100, -13, null], "600 K": [-356, -168, -32, null], "900 K": [-408, -215, -54, null]}, "seebeck_coefficient_by_axis_microvolt_per_K": {"a": {"300 K": [-319, -141, -37, null], "600 K": [-410, -220, -73, null], "900 K": [-465, -271, -106, null]}, "b": {"300 K": [-322, -144, -42, null], "600 K": [-417, -227, -84, null], "900 K": [-478, -285, -126, null]}, "c": {"300 K": [-322, -144, -42, null], "600 K": [-416, -226, -81, null], "900 K": [-474, -281, -117, null]}}, "conductivity_over_relaxation_time_1e18_per_ohm_m_s": {"300 K": [0.1, 0.99, 7.8, null], "600 K": [0.094, 0.91, 7.4, null], "900 K": [0.085, 0.83, 6.9, null]}, "conductivity_over_relaxation_time_by_axis_1e18_per_ohm_m_s": {"a": {"300 K": [0.077, 0.73, 5.3, null], "600 K": [0.068, 0.65, 5.0, null], "900 K": [0.059, 0.58, 4.5, null]}, "b": {"300 K": [0.11, 1.1, 8.8, null], "600 K": [0.1, 1.0, 8.5, null], "900 K": [0.095, 0.93, 8.0, null]}, "c": {"300 K": [0.12, 1.2, 9.2, null], "600 K": [0.11, 1.1, 8.8, null], "900 K": [0.099, 0.97, 8.2, null]}}, "fermi_level_above_the_conduction_band_bottom_eV": {"300 K": [-0.03, 0.05, 0.25, null], "600 K": [-0.12, 0.01, 0.24, null], "900 K": [-0.23, -0.05, 0.21, null]}, "conductivity_mass_in_electron_masses": {"300 K": [0.27, 0.28, 0.36, null], "600 K": [0.3, 0.31, 0.38, null], "900 K": [0.33, 0.34, 0.41, null]}, "seebeck_mass_in_electron_masses": {"300 K": [0.26, 0.27, 0.29, null], "600 K": [0.27, 0.28, 0.3, null], "900 K": [0.29, 0.29, 0.32, null]}, "highest_power_factor_over_relaxation_time_1e10_W_per_m_K2_s": {"300 K": 2.0, "600 K": 5.5, "900 K": 9.7}, "doping_at_that_power_factor_per_cm3": {"300 K": 1e+19, "600 K": 3e+19, "900 K": 7e+19}, "seebeck_coefficient_at_that_power_factor_microvolt_per_K": {"300 K": -133, "600 K": -137, "900 K": -140}, "gap_of_these_bands_eV": 1.97}, "ground_state": {"method": "r²SCAN", "program": "dft", "energy_above_hull_meV_per_atom": 44, "magnetic_order": "none"}, "notes_on_the_results": {"notes": ["The bands have a gap of 1.97 eV, against a gap of 1.97 eV without spin–orbit coupling.", "Within 0.3 eV of their bottom, the conduction bands have minima at Γ (one valley).", "A null Seebeck coefficient at one doping is where the Fermi level would lie over 0.5 eV beyond the gap, which wasn't calculated."]}, "run_times": {"this_property": ["r²SCAN+SOC single point with band energies, 3 runs (16 atoms, 36 k-points): from 27 s (bands at 36 k-points) to 43 s (bands at 82 k-points) on 16 vCPUs, summing to 1.7 min.", "BoltzTraP2, band interpolation and Boltzmann transport (16 atoms, 24 bands, 124 irreducible k-points): 7 s on 4 vCPUs (AMD EPYC).", "BoltzTraP2, band interpolation and search for valleys (16 atoms, 24 bands, 124 irreducible k-points): 3 s on 4 vCPUs (AMD EPYC).", "Together these used 28 vCPU-minutes."]}}